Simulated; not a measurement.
{"formula": "Ti3AlC", "space_group": "Cmcm", "property": "surface energy and work function", "of": {"face": "(0 2 1)", "terminations": ["half a plane of Ti, with Al at 0.18 Å beneath it as cut", "half a plane of Ti, with C at 1.00 Å beneath it as cut"]}, "method": {"name": "r²SCAN on a slab", "program": "dft", "known_error": "In our r²SCAN tests, work functions were 0.2 eV too low on average and up to 0.7 (37 faces of 16 crystals), and five elements' mean surface energies within 21% of measurement; compounds' are untested."}, "notes": ["The surface stress is rough: in our test on one face of a metal, it went from 0.8 to 1.9 N/m with the mesh and the thickness.", "The cut leaves half of one plane on each side, and a face that ends in a whole plane can have very different values.", "The cut breaks 28.7 Ti–Al (2.74 to 3.07 Å), 25.5 Ti–Ti (2.96 to 3.14 Å) and 3.2 Ti–C (2.16 Å) bonds per nm², for the two new faces together.", "The slab's two sides differ, so its energy and stress are their means, and any pair of numbers is in the order of the terminations.", "The slab is bare and stoichiometric. A learned potential (PET-OMat) chose its cut and starting positions, from which r²SCAN relaxed it, with its middle held. A reconstruction may have been missed, and no other thickness was tried."], "values": {"mean_surface_energy_J_per_m2": 2.34, "work_function_eV": [4.03, 3.36], "mean_tensile_surface_stress_averaged_over_directions_N_per_m": 1.7, "outer_atoms_move_out_from_slab_middle_A": [{"Ti": -0.05}, {"Ti": -0.36}]}, "structure": {"cell": {"a": 3.11, "b": 10.825, "c": 8.527}, "sites": [["Ti", "4c", 0, 0.0335, 0.25], ["Ti", "8f", 0, 0.3728, 0.0354], ["Al", "4c", 0, 0.7502, 0.25], ["C", "4a", 0, 0, 0]], "relaxed_in": "r²SCAN", "starting_structure": "a calculated one from the Open Quantum Materials Database", "slab": {"atoms": 30, "thickness_A": 13.7, "surface_cell": {"a": 3.11, "b": 10.22, "gamma": 81.2}}}, "ground_state": {"method": "r²SCAN", "program": "dft", "energy_above_hull_meV_per_atom": 0, "magnetic_order": "none"}, "notes_on_the_results": {"notes": ["Another cut of this face gives 2.41 J/m², as the mean of its two sides."]}, "run_times": {"this_property": ["The learned potential PET-OMat, first guess at the structure, which DFT may not use (10 atoms): 7 s on 4 vCPUs (AMD EPYC).", "The learned potential PET-OMat, screening and relaxations of candidate slabs, 3 runs (at most 112 atoms): from 38 s (1 face) to 6.1 min (14 faces) on 16 vCPUs, summing to 7.5 min.", "r²SCAN relaxation in a fixed cell, 5 runs (cell with vacuum): from 25 s (20 atoms, 84 k-points, 4 steps) to 84 s (30 atoms, 48 k-points, 6 steps) on 16 vCPUs (AMD EPYC), summing to 4.3 min.", "r²SCAN single point, 8 runs: from 19 s (10 atoms, 1,512 k-points) to 1.7 min (30 atoms, 108 k-points, cell with vacuum) on 16 vCPUs (AMD EPYC), summing to 6.7 min.", "Together these used 4.9 vCPU-hours.", "These runs were for 5 cuts of its faces together."]}}